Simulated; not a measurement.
{"formula": "MgCuSn", "space_group": "F-43m", "property": "Raman spectrum", "method": {"name": "harmonic modes at Γ, from force constants by perturbation theory in r²SCAN", "program": "The DFT code, with our own scripts for the modes and their symmetries", "known_error": "In our tests on 8 metals, half of 23 measured Raman lines were met within 2.1%, but three were 13 to 15% off."}, "notes": ["The lines' areas aren't calculated.", "The k-points can move a metal's low modes far: in our tests a denser mesh raised one by half in one metal, and made a large imaginary one real in another.", "The values leave out spin–orbit coupling."], "caution": "Some of these results are doubtful; see the notes after them.", "values": {"lines_allowed_by_symmetry": 2, "strongest_line_cm-1": null, "strongest_line_percent_of_area": null, "strongest_line_efficiency_1e-9_per_cm_per_sr": null, "total_efficiency_1e-9_per_cm_per_sr": null, "lines": [{"frequency_cm-1": 162, "symmetry": "T2", "kinetic_energy_and_motion": "Cu 55%, Sn 41%"}, {"frequency_cm-1": 230, "symmetry": "T2", "kinetic_energy_and_motion": "Mg 84%"}], "optical_modes_by_where_symmetry_allows_them": {"Raman and infrared": "2T2"}}, "structure": {"cell": {"a": 6.178}, "sites": [["Mg", "4a", 0, 0, 0], ["Cu", "4c", 0.25, 0.25, 0.25], ["Sn", "4b", 0.5, 0.5, 0.5]], "relaxed_in": "r²SCAN", "starting_structure": "a calculated one from the Materials Project"}, "ground_state": {"method": "r²SCAN", "program": "dft", "energy_above_hull_meV_per_atom": 0, "magnetic_order": "none"}, "notes_on_the_results": {"notes": ["In r²SCAN the crystal has no gap, so any laser would be in resonance.", "A separate calculation of its harmonic spectrum, by frozen waves, found no imaginary mode at its own wavevectors.", "The remaining notes are on the crystal's structure and ground state.", "Learned potentials relaxed some other structures of this formula and put them higher, and DFT didn't calculate them, so one may still be lower."]}, "run_times": {"this_property": ["r²SCAN DFPT Γ-point phonons with their ground state (3 atoms, 15×15×15 k-mesh): 77 s on 16 vCPUs (AMD EPYC)."]}}